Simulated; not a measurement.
{"formula": "ZnBeSe2", "space_group": "Pmn2_1", "property": "refractive index and optical absorption", "method": {"name": "r²SCAN by independent particles, moved to HSE06's gap, without excitons, local fields, phonons or spin–orbit coupling", "program": "dft", "known_error": "In our tests on 54 crystals with direct gaps over 1.2 eV, it missed the refractive index measured below the gap by 3% on average, while Abbe numbers were about a quarter too high, and absorption near the edge was often only half the measured."}, "notes": ["The onsets share the error of HSE06's gap. In our tests on 150 semiconductors to which it gave 1 to 4 eV, HSE06 missed the measured gap by 0.3 eV on average, and was up to about 1 eV too narrow in ionic ones.", "The remaining notes are on the crystal's structure and ground state.", "The gap in r²SCAN is typically 20 to 30% too narrow, by our tests."], "caution": "Some of these results are doubtful; see the notes after them.", "values": {"refractive_index_at_long_wavelengths": 2.41, "electronic_permittivity": 5.79, "refractive_index_at_589_nm": 2.51, "refractive_index_at_589_nm_by_polarisation": {"along a": 2.49, "along b": 2.53, "along c": 2.51}, "birefringence_at_long_wavelengths": 0.037, "birefringence_at_589_nm": 0.042, "abbe_number": 18, "onset_of_direct_absorption_at_1_per_μm_eV": 3.59, "onset_above_band_gap_eV": 0.16, "onset_of_direct_absorption_at_10_per_μm_eV": 4.63, "direct_absorption_at_589_nm_per_μm": 0, "efficiency_of_an_ideal_solar_cell_0.5_μm_thick_by_direct_absorption_percent": 1.0}, "structure": {"cell": {"a": 3.807, "b": 6.664, "c": 6.265}, "sites": [["Zn", "2a", 0, 0.0917, 0], ["Be", "2a", 0, 0.4218, 0.4977], ["Se", "2a", 0, 0.105, 0.3867], ["Se", "2a", 0, 0.435, 0.8619]], "relaxed_in": "r²SCAN", "starting_structure": "a calculated one from the Alexandria database"}, "ground_state": {"method": "r²SCAN", "program": "dft", "energy_above_hull_meV_per_atom": 33, "magnetic_order": "none"}, "notes_on_the_results": {"notes": ["Every transition is moved up by 0.48 eV, which makes the least direct gap 3.43 eV, as in HSE06. That is also its band gap.", "The transition across r²SCAN's least direct gap, at Γ, is allowed: its Kane energy 2|p|²/m is 3.99 eV, as a mean over polarisations (12 along a, 0.00 along b and 0.00 along c).", "Some polarisation reaches 1 per μm at 3.45 eV, and at 3.82 eV all of them do, a spread of 0.37 eV. By axis, it is first reached at 3.45 eV along a, 3.71 eV along b and 3.82 eV along c.", "Up to 10 eV, the mean ε₂, smoothed by 0.1 eV, has peaks of 13 at 6.3 eV and 13 at 7.1 eV.", "Spin–orbit coupling, which is left out, narrows the band gap by 0.06 eV, and may move the onsets by as much."]}, "run_times": {"this_property": ["HSE06 single point with band energies (8 atoms, 72 k-points, bands at 5 k-points): 17 s on 16 vCPUs (AMD EPYC).", "r²SCAN single point with independent-particle optics (8 atoms, 108 k-points, 78 bands, k·p interpolation between the k-points): 32 s on 4 vCPUs (AMD EPYC).", "r²SCAN single point with independent-particle optics (8 atoms, 108 k-points, 1 k-point for the optics, 16 empty bands): 19 s on 4 vCPUs (AMD EPYC).", "Together these used 7.9 vCPU-minutes."]}}